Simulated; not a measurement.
{"formula": "CaCu2P2", "space_group": "I4/mmm", "property": "surface energy and work function", "of": {"face": "(1 0 1)", "termination": "P, with Cu at 0.49 Å beneath it as cut"}, "method": {"name": "r²SCAN on a slab", "program": "dft", "known_error": "In our r²SCAN tests, work functions were 0.2 eV too low on average and up to 0.7 (37 faces of 16 crystals), and five elements' mean surface energies within 21% of measurement; compounds' are untested."}, "notes": ["The surface stress is rough: in our test on one face of a metal, it went from 0.8 to 1.9 N/m with the mesh and the thickness.", "The cut breaks 19.1 Ca–P (3.05 Å), 9.5 Cu–Cu (2.83 Å), 9.5 Cu–P (2.37 Å) and 4.8 P–P (2.30 Å) bonds per nm², for the two new faces together.", "The slab is bare and stoichiometric. A learned potential (PET-OMat) chose its cut and starting positions, from which r²SCAN relaxed it. A reconstruction may have been missed, and no other thickness was tried."], "structure": {"cell": {"a": 4.002, "c": 9.691}, "sites": [["Ca", "2a", 0, 0, 0], ["Cu", "4d", 0, 0.5, 0.25], ["P", "4e", 0, 0, 0.3812]], "relaxed_in": "r²SCAN", "starting_structure": "a calculated one from the Materials Project", "slab": {"atoms": 20, "thickness_A": 14.8, "surface_cell": {"a": 4.0, "b": 5.61, "gamma": 110.9}}}, "values": {"surface_energy_J_per_m2": 0.73, "work_function_eV": 4.86, "tensile_surface_stress_averaged_over_directions_N_per_m": 2.0, "outer_atoms_move_out_from_slab_middle_A": {"P": -0.05}}, "ground_state": {"method": "r²SCAN", "program": "dft", "energy_above_hull_meV_per_atom": 20, "magnetic_order": "none"}, "notes_on_the_results": {"notes": ["Another cut of this face gives 0.92 J/m²."]}, "run_times": {"this_property": ["The learned potential PET-OMat, first guess at the structure, which DFT may not use (5 atoms): 9 s on 4 vCPUs (AMD EPYC).", "The learned potential PET-OMat, screening and relaxations of candidate slabs, 3 runs (at most 112 atoms): from 38 s (1 face) to 2.4 min (13 faces) on 16 vCPUs (AMD EPYC), summing to 3.8 min.", "r²SCAN relaxation in a fixed cell, 4 runs (cell with vacuum): from 26 s (20 atoms, 81 k-points, 5 steps) to 1.9 min (40 atoms, 35 k-points, 10 steps) on 16 vCPUs (AMD EPYC), summing to 3.5 min.", "r²SCAN single point, 6 runs: from 21 s (10 atoms, 1,372 k-points) to 66 s (40 atoms, 70 k-points, cell with vacuum) on 16 vCPUs (AMD EPYC), summing to 4.2 min.", "r²SCAN single point, 2 runs (5 atoms): 56 s (2,548 k-points) and 57 s (3,528 k-points) on 4 vCPUs (AMD EPYC).", "Together these used 3.2 vCPU-hours.", "These runs were for 4 cuts of its faces together."]}}